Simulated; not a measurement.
{"formula": "CdZnSe2", "space_group": "Pmn2_1", "property": "point defect", "of": {"defect": "Li on Cd's site"}, "method": {"name": "HSE06 supercell at one k-point, with the atoms held where r²SCAN+rVV10 left them after a search in PBEsol, and corrected for its size", "program": "VASP 6.6.1, with our DFT code for the band gap and the permittivities, and pydefect 0.10.1 for the correction", "known_error": "Only two deep acceptors' levels were checked, which were 0.06 and 0.13 eV deeper than measured."}, "notes": ["Charges from +1 to −1 were calculated, in a supercell of 48 atoms whose images lie 9.9 Å apart. There, at one mean-value k-point, away from Γ, VASP relaxed nine defect structures with PBEsol, and then, with r²SCAN+rVV10, the best at each charge that the defect held. A relaxation stops, often at its first step in the second functional, once it is predicted to gain under 4 meV more in the first or 8 meV in the second, and that gain is counted. One that runs out of steps may have up to 50 meV left. The size correction (after Kumagai and Oba) uses a static permittivity of 9.4 to 9.8 by axis.", "This Li has no valence electron left to give once the defect's charge is −1, so at +1 the further holes are on the host's atoms. Only the nearest neighbours are listed, so longer bonds may be left out.", "The remaining notes are on the crystal's structure and ground state.", "The gap in r²SCAN+rVV10 is typically 20 to 30% too narrow, by our tests."], "caution": "Some of these results are doubtful; see the notes after them.", "structure": {"cell": {"a": 4.119, "b": 7.26, "c": 6.751}, "sites": [["Cd", "2a", 0, 0.0935, 0], ["Zn", "2a", 0, 0.4228, 0.4973], ["Se", "2a", 0, 0.1042, 0.6106], ["Se", "2a", 0, 0.4351, 0.1325]], "relaxed_in": "r²SCAN+rVV10", "starting_structure": "a calculated one from the Alexandria database"}, "values": {"host_band_gap_eV": 1.85, "stable_charges": [1, 0, -1], "transition_levels": [{"charges": "+1/0", "above_valence_band_eV": 0.01, "below_conduction_band_eV": 1.84}, {"charges": "0/-1", "above_valence_band_eV": 0.07, "below_conduction_band_eV": 1.78, "kind": "shallow acceptor"}]}, "ground_state": {"method": "r²SCAN+rVV10", "program": "our DFT code", "energy_above_hull_meV_per_atom": 17, "magnetic_order": "none"}, "notes_on_the_results": {"notes": ["VASP then ran HSE06 on three of the defect's structures and on the perfect cell, with the atoms held. Those are the states that were stable in r²SCAN or might become so, and the hybrid hasn't tested any other charge. The valence-band top is the perfect cell's highest level, moved by r²SCAN's step from its k-point to the true top, and the gap of 1.8 eV is HSE06's by our DFT code.", "As the Fermi level rises through the gap, the defect's charge goes from +1 to 0, then −1. (+1/0) lies 0.01 eV above the valence-band top and 1.84 eV below the conduction-band bottom. (0/−1) is shallow: no deeper state of its hole was found, and a hydrogen-like model with a calculated band mass of 0.46 free-electron masses binds it by roughly 0.068 eV.", "Counting from the valence-band top, the study from r²SCAN+rVV10's energies, in the same gap, has (0/−1) shallow, about 0.068 eV from the valence-band top by a hydrogen-like model.", "At a charge of −1, it has 4 Se at 2.50 to 2.53 Å, where Cd had 4 Se at 2.63 Å. At a charge of +1, it has 4 Se at 2.40 to 2.53 Å, where Cd had 4 Se at 2.63 Å, and lies 0.5 Å off the site, and 2 Se atoms have moved 0.8 to 0.9 Å off their sites, and two Se have formed a bond of 2.44 Å.", "In HSE06 some of the charge is in a band at a charge of 0, so that state is left out.", "These further numbers aren't settled. A state at a charge of 0 isn't counted, since some of the charge is in a band. If it is counted, then by HSE06's own states, at +1, 0 and −1, (0/−1) lies 0.10 eV above the valence-band top. The energy of so spread a hole depends on the cell. At its one k-point, the perfect crystal's highest filled level lies 0.22 eV below the valence-band top, and the hole gains up to 0.11 eV by exchange with itself.", "A shallow level's depth isn't the hybrid's own, since the model takes its mass and permittivity from the study in r²SCAN. The level (+1/0) lies so near the valence-band top that the charge +1 may not be stable.", "The remaining notes are on the crystal's structure and ground state.", "Another structure of this formula, one built by analogy in space group I-42d, lies 13 meV per atom below the crystal."]}, "run_times": {"this_property": ["Our DFT code, r²SCAN single point, 2 runs (8 atoms): 6 s (54 k-points) and 13 s (180 k-points) on 4 vCPUs (AMD EPYC).", "Our DFT code, r²SCAN single point with band energies, 3 runs (8 atoms): from 7 s (54 k-points, bands at 4 k-points) to 16 s (108 k-points, bands at 4 k-points) on 4 vCPUs (AMD EPYC), summing to 36 s.", "Our DFT code, HSE06 single point (8 atoms, 108 k-points): 83 s on 16 vCPUs (AMD EPYC).", "Our DFT code, r²SCAN DFPT Γ-point phonons, permittivity and Born charges with their ground state (8 atoms, 128 k-points, further k-points of its own for the field's response): 2.5 min on 16 vCPUs (AMD EPYC).", "pydefect, finite-size charge corrections, 10 runs: 2 s each on 4 vCPUs (AMD EPYC), summing to 20 s.", "Its runs, timed or not, include those on the perfect crystal, and the semilocal search for the defect's structures."]}}